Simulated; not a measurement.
{"material": "amorphous Al₇₇Zr₂₃ oxide", "nominal_atomic_percent": {"Al": 29.45, "O": 61.76, "Zr": 8.8}, "how_its_cells_were_made": "The learned potential PET-MAD-S 1.6 cooled 6 melts of about 102 atoms (starting temperature 3500 to 3900 K) at 76 to 86 K/ps, with its pressure corrected to DFT's, to 45% of their starting temperature, and then to 300 K in a few ps. VASP, in r²SCAN+rVV10 without spin, then relaxed each glass's atoms and volume at 0 K. Springs kept the hot anions from pairing. So fast a quench leaves more disorder than a real glass has, and the composition may really crystallise or unmix.", "cell": "Number 3 of 6. One cell's values scatter about the glass's.", "atoms_in_the_cell": {"Al": 30, "O": 63, "Zr": 9}, "structure": {"method": "A learned potential's quench, last relaxed in r²SCAN+rVV10 by our DFT code.", "cubic_cell_side_angstrom": 10.409, "positions_angstrom": {"Al": [[2.43, 4.68, 1.03], [10.31, 0.34, 7.17], [2.65, 2.12, 6.78], [0.86, 5.64, 2.97], [8.93, 8.05, 0.0], [7.29, 1.48, 6.48], [1.05, 2.34, 4.74], [5.77, 3.81, 1.2], [2.35, 10.1, 9.56], [10.35, 1.26, 2.69], [3.03, 0.19, 3.19], [9.04, 3.33, 5.01], [5.95, 1.59, 3.85], [0.78, 9.25, 1.65], [9.29, 3.26, 8.15], [1.18, 5.28, 5.86], [2.66, 7.81, 4.19], [7.31, 8.95, 6.09], [5.32, 0.6, 0.86], [6.5, 4.37, 4.27], [4.51, 8.31, 1.9], [4.64, 5.91, 9.92], [9.62, 7.83, 5.14], [10.02, 3.68, 0.7], [7.66, 4.84, 9.85], [5.62, 7.35, 3.98], [1.8, 4.38, 8.67], [7.58, 9.93, 8.8], [1.6, 7.11, 10.34], [10.08, 0.87, 10.18]], "O": [[0.24, 9.16, 6.01], [1.58, 1.27, 3.33], [4.92, 4.04, 7.49], [2.7, 2.84, 8.37], [6.17, 9.29, 7.7], [5.41, 2.27, 0.35], [9.95, 2.0, 1.18], [1.94, 4.02, 2.69], [5.75, 7.96, 5.59], [9.69, 1.96, 4.11], [4.89, 6.81, 8.38], [9.95, 4.76, 2.07], [6.27, 9.83, 10.28], [10.03, 1.6, 8.57], [1.94, 8.91, 2.88], [4.86, 4.91, 4.88], [2.46, 5.25, 7.1], [8.41, 10.37, 7.05], [2.78, 8.44, 10.15], [8.3, 8.21, 8.77], [8.11, 7.88, 1.57], [0.19, 4.44, 7.85], [7.98, 4.88, 8.02], [7.38, 4.61, 1.28], [0.82, 6.98, 8.73], [8.81, 6.21, 10.12], [4.17, 1.61, 3.58], [0.2, 8.06, 0.56], [3.99, 0.44, 9.68], [6.34, 0.23, 5.38], [3.09, 7.59, 5.96], [3.42, 9.64, 4.61], [4.07, 10.04, 1.78], [1.1, 1.39, 6.27], [4.02, 7.25, 3.23], [8.8, 10.1, 10.2], [8.28, 8.97, 4.47], [0.3, 3.98, 5.08], [6.73, 2.64, 5.1], [4.13, 4.48, 1.51], [2.9, 5.52, 9.78], [8.72, 2.62, 6.59], [1.74, 6.26, 1.5], [3.38, 9.2, 7.84], [1.22, 0.17, 0.47], [2.66, 3.08, 5.27], [8.8, 3.48, 9.86], [4.14, 1.22, 6.9], [6.57, 6.04, 3.44], [1.19, 3.92, 10.38], [0.22, 6.69, 6.27], [5.82, 4.62, 9.88], [6.58, 0.79, 2.37], [8.23, 4.6, 4.23], [6.63, 1.55, 8.14], [9.82, 10.03, 2.44], [5.99, 8.64, 2.85], [9.93, 6.86, 3.6], [1.9, 6.08, 4.35], [8.3, 7.45, 6.35], [4.98, 7.35, 0.49], [5.8, 3.34, 2.97], [1.05, 9.9, 8.33]], "Zr": [[1.56, 8.17, 7.24], [4.36, 5.73, 6.72], [9.18, 6.45, 7.93], [4.89, 2.39, 8.67], [7.78, 9.55, 2.64], [4.84, 8.74, 9.25], [8.34, 5.98, 2.46], [3.71, 3.67, 3.58], [4.53, 9.69, 6.22]]}}, "density": {"method": "The volume that VASP's r²SCAN+rVV10 gave after the learned potential's quench.", "known_error": "It was 4% from the measured density (root mean square) in 45 oxide glasses and dense films.", "g_per_cm3": 3.89}, "thermal_conductivity": {"method": "Calculated by the harmonic theory of Allen and Feldman, in r²SCAN+rVV10 without spin, by our plane-wave PAW DFT code. That relaxed the cell's atoms again at its volume, to 0.003 eV/Å, and found its force constants by perturbation theory, at 500 eV and Γ. They were interpolated to 4×4×4 wavevectors, with the long-ranged forces of the Born charges. A mode's diffusivity sums its couplings to the others by the heat flux, and we gave that sum's delta function a Gaussian's standard deviation of 1.4 meV, which is four spacings of the lower half of the modes. The modes have Bose–Einstein statistics, and the structure is frozen at every temperature. Anharmonicity, the long free paths of sound waves, any electrons' heat and a film's interfaces are left out.", "known_error": "It usually reads low, and it failed its check on films. For about 55 bulk oxide glasses at room temperature, it gave a median 0.8 of the measured value, and 0.65 to 1.1 for eight in ten. About a quarter of those were measured as diffusivities, which we multiplied by our own heat capacities. For 19 oxide and nitride films the median was 0.8 too, but that range was 0.5 to 1.6, and it predicted the changes between one laboratory's films no better than assuming none. In–Zn and In–Ga–Zn oxides read 0.45 to 0.75, and no oxide of Hf or Zr could be checked. Other temperatures are nearly unchecked, and the cold values can be much lower still, as Si₃N₄'s was at 100 K.", "cautions": ["Some of these results are doubtful; see the notes after them."], "at_300_k_w_per_m_k": 1.31, "along_x_y_and_z_at_300_k_w_per_m_k": [1.28, 1.25, 1.4], "by_temperature_w_per_m_k": {"100 K": 0.528, "150 K": 0.809, "200 K": 1.03, "250 K": 1.19, "300 K": 1.31, "400 K": 1.46, "500 K": 1.55, "600 K": 1.61}, "notes_on_the_results": {"cautions": ["In this cell, halving or doubling the Gaussian changes the value at 100 K by 14%."]}}, "dielectric_response": {"method": "Perturbation theory in r²SCAN+rVV10 by our DFT code, on a shifted 2×2×2 mesh, with the ions' part from the harmonic modes at Γ. One soft mode can dominate that part in a cell.", "known_error": "These weren't themselves checked against measurements. In 356 oxide cells both constants were a median 2% above those of a method in VASP, whose static constant erred by about 25% against measured oxides. That one was 1.6 to 1.8 times too high for five of nine films with much La or Zr, and only 0.4 to 0.6 of the four highest measured constants, those of Nb₂O₅, SrTa₂O₆, LaLuO₃ and a bismuth borate.", "electronic_dielectric_constant": 3.33, "static_dielectric_constant": 15.0, "mean_born_charges_e": {"Al": 2.88, "O": -2.04, "Zr": 4.65}}, "run_times": ["r²SCAN+rVV10 relaxation, perturbation theory with a field and Allen–Feldman sums in our DFT code (102 atoms): 411 s on 16 vCPUs (AMD EPYC)."]}